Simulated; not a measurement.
{"formula": "RbNaGeF6", "space_group": "P312", "property": "effective masses", "method": {"name": "r²SCAN without spin–orbit coupling or phonons, as the bare bands' conductivity masses, averaged over each edge's carriers at 300 K", "program": "The DFT code and BoltzTraP2 26.3.1", "known_error": "We have no test on bands as narrow as its holes', whose masses depend strongly on the functional, and whose real carriers often hop as small polarons, while in our tests the electrons' masses of 12 semiconductors were 8% off HSE06's."}, "notes": ["A carrier's mass is the harmonic mean over directions.", "The distance to the next band is the least at one k-point, among the states within 0.1 eV of the edge.", "Values are capped at 50 mₑ. A heavier mass is only rough, and the interpolation's noise can make it far too light.", "The remaining notes are on the crystal's structure and ground state.", "The gap of a halide in r²SCAN is typically 25 to 35% too narrow, by our tests."], "values": {"electron_mass_mₑ": 0.65, "electron_density_of_states_mass_mₑ": 0.64, "effective_density_of_conduction_states_at_300_K_per_cm3": 1.3e+19, "conduction_bottom_at": "Γ", "distance_to_the_next_conduction_band_eV": 3.2, "hole_mass_mₑ": "over 50", "hole_masses_by_direction_mₑ": {"in the ab plane": "over 50", "along c": "over 50"}, "hole_density_of_states_mass_mₑ": 45, "effective_density_of_valence_states_at_300_K_per_cm3": 7.7e+21, "valence_top_at": "M", "distance_to_the_next_valence_band_eV": 0.0}, "structure": {"cell": {"a": 5.589, "c": 5.758}, "sites": [["Rb", "1a", 0, 0, 0], ["Na", "1d", "1/3", "2/3", 0.5], ["Ge", "1f", "2/3", "1/3", 0.5], ["F", "6l", 0.4077, 0.0628, 0.6798]], "relaxed_in": "r²SCAN", "starting_structure": "a calculated one from the Alexandria database"}, "ground_state": {"method": "r²SCAN", "program": "dft", "energy_above_hull_meV_per_atom": 22, "magnetic_order": "none"}, "notes_on_the_results": {"notes": ["Holes, whose edge lies at M: 96 mₑ in the ab plane and 55 along c, with a harmonic mean of 77. Their density-of-states mass, with all bands and valleys, is 45.4 mₑ. At the edge's own wavevector, the next band lies 0.07 eV lower. Among the states within 0.1 eV of the edge, that vertical distance falls to zero."]}, "run_times": {"this_property": ["r²SCAN single point with band energies, 3 runs (9 atoms, 4×4×4 k-mesh): from 12 s (bands at 55 k-points) to 14 s (bands at 53 k-points) on 4 vCPUs (Intel Xeon), summing to 39 s.", "r²SCAN single point with band energies, 2 runs (9 atoms, 4×4×4 k-mesh, bands at 320 k-points): 28 to 29 s each on 16 vCPUs (Intel Xeon).", "BoltzTraP2, band interpolation and Boltzmann transport (9 atoms, 4 bands, 142 irreducible k-points): 5 s on 4 vCPUs (AMD EPYC).", "Together these used 18 vCPU-minutes."]}}